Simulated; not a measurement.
{"formula": "Cr2As", "space_group": "P4/nmm", "property": "vacancy", "of": {"defect": "Cr vacancy", "site": ["Cr", "2a", 0.75, 0.25, 0], "charge": 0}, "method": {"name": "r²SCAN supercell, relaxed in a fixed cell", "program": "dft", "known_error": "In 25 pure metals the vacancy's energy was 0.3 eV from the measured one on average and up to 1.1 eV off; no alloy or metallic compound was checked, and of magnetic compounds only two oxides, whose O vacancies were 0.3 and 0.9 eV too high."}, "notes": ["It is in an antiferromagnetic supercell of 48 atoms that repeats every 9.9 Å.", "An element's sites are numbered in the order in which the structure lists them.", "The remaining notes are on the crystal's structure and ground state.", "r²SCAN puts the magnetic metals Cr, Fe and Co too low in energy beside many of their compounds, so one that has been made can seem unstable, most of all where that element is among its competing phases.", "A non-collinear magnetic order, of which none was calculated, may be lower.", "r²SCAN can give a metal moments that are too large, or that the real one lacks, and can choose the wrong order.", "r²SCAN's large moments on Cr made several metals' volumes over 5% too large in our tests."], "caution": "Some of these results are doubtful; see the notes after them.", "values": {"formation_energy_with_its_atom_put_in_its_element_eV": 0.21, "the_same_with_no_atom_moved_eV": 0.31, "element_as": "antiferromagnetic bcc Cr (space group Im-3m)", "change_of_net_moment_muB": 4.1}, "structure": {"origin_choice": 2, "cell": {"a": 3.795, "c": 6.491}, "sites": [["Cr", "2a", 0.75, 0.25, 0], ["Cr", "2c", 0.25, 0.25, 0.3376], ["As", "2c", 0.25, 0.25, 0.7251]], "relaxed_in": "r²SCAN", "starting_structure": "a measured one from the Crystallography Open Database"}, "ground_state": {"method": "r²SCAN", "program": "dft", "energy_above_hull_meV_per_atom": 74, "magnetic_order": "antiferromagnetic"}, "notes_on_the_results": {"notes": ["Of the sites that DFT relaxed, the cheapest is Cr1.", "Relaxing moves the nearest atoms: 4 As by 0.05 Å inwards; 8 Cr by 0.03 Å inwards on average.", "A learned potential (PET-OMat) gave DFT its first guesses, and found no other low minimum by pushing the atoms around this vacancy. Also relaxed: Cr2, 0.03 eV higher (its largest move is As's 0.06 Å).", "The crystal lies above a mixture that has elemental Cr, so Cr's chemical potential in it may be above the element's, which would raise the energy by as much.", "The remaining notes are on the crystal's structure and ground state.", "Its volume ends 14% larger than in the measured structure from which it began, which is beyond the usual error.", "In its magnetic order, a distortion strains the crystal by up to 1.8% and shifts atoms by up to 0.03 Å, which is averaged out in the structure that is given."]}, "run_times": {"this_property": ["The learned potential PET-OMat, relaxations of a supercell with a vacancy (47 atoms, 2 defect positions): 42 s on 16 vCPUs (AMD EPYC).", "r²SCAN relaxation in a fixed cell, 3 runs (3×3×3 k-mesh, spin-polarised): from 75 s (48 atoms, 4 steps) to 97 s (47 atoms, 6 steps) on 16 vCPUs (AMD EPYC), summing to 4.4 min.", "r²SCAN single point, 5 runs (spin-polarised): from 21 s (6 atoms, 1,728 k-points) to 3.5 min (47 atoms, 6×6×6 k-mesh) on 16 vCPUs (AMD EPYC), summing to 8.9 min.", "r²SCAN single point (6 atoms, 216 k-points, spin-polarised): 15 s on 4 vCPUs (AMD EPYC).", "Together these used 3.8 vCPU-hours.", "Its runs, timed or not, include those on the perfect crystal, but not any shared ones behind its element's energy."]}}